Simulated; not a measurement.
{"formula": "Ba3Cu2Cd2Sb4", "space_group": "P-3m1", "property": "Bader charges", "method": {"name": "r²SCAN+rVV10, with Bader's analysis of the density", "program": "our DFT code", "known_error": "In our tests on over 100 crystals, our DFT code's and VASP's mean charges of an element differed by 0.01 e in the median, and by about 0.3 e at most, in perchlorates, where our DFT code's match a calculation with all the electrons."}, "notes": ["Sites are numbered by element in the order of the structure's list, and are given only where an element's atoms differ by 0.05 e or more.", "A Bader charge is not an oxidation state: in a salt it's usually smaller, and in an alloy it also counts how the atoms share the space.", "Our own script averages the atoms' charges, and gives any maximum of the density on a bond between two like atoms of a non-metal or metalloid to those atoms.", "The values leave out spin–orbit coupling.", "The remaining notes are on the crystal's structure and ground state.", "The ground state's two gaps alone don't show whether spin–orbit coupling has inverted the bands.", "With spin–orbit coupling a gap in r²SCAN+rVV10 is usually too narrow, unless the bands are inverted, so it needn't be nearer the real one than the gap without."], "caution": "The crystal's structure or ground state is in some doubt; see the notes after the results.", "structure": {"cell": {"a": 4.671, "c": 17.564}, "sites": [["Ba", "1a", 0, 0, 0], ["Ba", "2c", 0, 0, 0.2659], ["Cu", "2d", "1/3", "2/3", 0.1339], ["Cd", "2d", "1/3", "2/3", 0.559], ["Sb", "2d", "1/3", "2/3", 0.3891], ["Sb", "2d", "1/3", "2/3", 0.8671]], "relaxed_in": "r²SCAN+rVV10", "starting_structure": "a calculated one, made by putting other elements into a structure from the Materials Project or the Crystallography Open Database and relaxing it with the learned potential PET-OMat"}, "values": {"mean_charges_e": {"Ba": 1.31, "Cu": -0.2, "Cd": 0.33, "Sb": -1.05}, "charges_of_unlike_sites_e": {"Sb1": -0.97, "Sb2": -1.12}, "mean_basin_volumes_Å3": {"Ba": 28.2, "Cu": 21.1, "Cd": 24.1, "Sb": 39.2}}, "ground_state": {"method": "r²SCAN+rVV10", "program": "our DFT code", "energy_above_hull_meV_per_atom": 31, "magnetic_order": "none"}, "notes_on_the_results": {"notes": ["The remaining notes are on the crystal's structure and ground state.", "In r²SCAN+rVV10, a gap as narrow as this crystal's is often half the real one, or less."]}, "run_times": {"this_property": ["Our DFT code, r²SCAN+rVV10 single point with Bader charges (11 atoms, 144 k-points): 31 s on 4 vCPUs (Intel Xeon)."]}}